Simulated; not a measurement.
{"formula": "Bi3O4F", "space_group": "P2/c", "property": "effective masses", "method": {"name": "r²SCAN without spin–orbit coupling or phonons, as the bare bands' conductivity masses, averaged over each edge's carriers at 300 K", "program": "The DFT code and BoltzTraP2 26.3.1", "known_error": "Without spin–orbit coupling, masses in compounds of Tl, Pb, Bi, Po or At can be far off, and in our tests on two lead chalcogenides were about four times the measured ones or more."}, "notes": ["A carrier's mass is the harmonic mean over directions.", "The distance to the next band is the least at one k-point, among the states within 0.1 eV of the edge.", "Spin–orbit coupling on its heavy atoms can change the masses markedly.", "Coordinates of k are in the reciprocal axes of the conventional cell.", "The remaining notes are on the crystal's structure and ground state.", "With spin–orbit coupling a gap in r²SCAN is usually too narrow, so it needn't be nearer the real one than the gap without."], "caution": "The crystal's structure or ground state is in some doubt; see the notes after the results.", "values": {"electron_mass_mₑ": 0.5, "electron_masses_by_direction_mₑ": {"at 28° from [101]": 0.39, "along b": 0.51, "along [10−1]": 0.69}, "electron_density_of_states_mass_mₑ": 0.5, "effective_density_of_conduction_states_at_300_K_per_cm3": 8.9e+18, "conduction_bottom_at": "zone-boundary point k = (0.5, 0, 0)", "distance_to_the_next_conduction_band_eV": 0.31, "hole_mass_mₑ": 2.4, "hole_masses_by_direction_mₑ": {"at 4° from c": 1.2, "along b": 3.3, "at 4° from the normal to the bc plane": 7.5}, "hole_density_of_states_mass_mₑ": 2.8, "effective_density_of_valence_states_at_300_K_per_cm3": 1.2e+20, "valence_top_at": "zone-boundary point k = (0.5, 0.5, 0)", "distance_to_the_next_valence_band_eV": 0.45}, "structure": {"cell": {"a": 9.195, "b": 5.624, "c": 5.659, "beta": 98.47}, "sites": [["Bi", "2e", 0, 0.2003, 0.25], ["Bi", "4g", 0.3105, 0.2906, 0.8671], ["O", "4g", 0.1305, 0.082, 0.949], ["O", "4g", 0.2134, 0.4336, 0.534], ["F", "2f", 0.5, 0.3896, 0.25]], "relaxed_in": "r²SCAN", "starting_structure": "a calculated one from the Materials Project"}, "ground_state": {"method": "r²SCAN", "program": "dft", "energy_above_hull_meV_per_atom": 14, "magnetic_order": "none"}, "notes_on_the_results": {"notes": ["The remaining notes are on the crystal's structure and ground state.", "Learned potentials relaxed some other structures of this formula and put them higher, and DFT didn't calculate them, so one may still be lower.", "Without spin–orbit coupling, a wide gap in r²SCAN of an oxide of Bi is typically within about 10% of the measured edge of absorption."]}, "run_times": {"this_property": ["r²SCAN single point with band energies, 5 runs (16 atoms, 36 k-points): from 10 s (bands at 64 k-points) to 21 s (bands at 320 k-points) on 16 vCPUs (AMD EPYC), summing to 87 s.", "r²SCAN single point with band energies (16 atoms, 36 k-points, bands at 32 k-points): 14 s on 4 vCPUs (AMD EPYC).", "BoltzTraP2, band interpolation and Boltzmann transport (16 atoms, 4 bands, 553 irreducible k-points): 20 s on 4 vCPUs (AMD EPYC).", "Together these used 25 vCPU-minutes."]}}